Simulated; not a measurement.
{"formula": "NaF", "space_group": "Fm-3m", "property": "relaxed structure and ground state", "method": {"name": "r²SCAN", "program": "VASP 6.6.1", "in_general": "The crystal is relaxed with density functional theory in VASP, a plane-wave PAW code, using r²SCAN, a meta-GGA functional, with spin. DFT starts from a learned potential's guess (PET-MAD or PET-OMat) where that lies near the starting structure, and from the starting structure too where the guess goes far. A few collinear magnetic orders are tried wherever a moment survives, and the relaxation keeps the starting symmetry unless such an order lowers it. All this is at 0 K, for perfectly ordered crystals, without zero-point energy, spin–orbit coupling, a Hubbard U or long-range dispersion forces. VASP gives the energies, forces and stresses, and our own optimiser moves the atoms and the cell, with the stress corrected for the finite cutoff."}, "values": {"volume_Å3_per_atom": 11.99, "density_g_per_cm3": 2.91, "formation_energy_eV_per_atom": -2.978, "cohesive_energy_eV_per_atom": 3.94, "band_gap_eV": 7.39, "least_direct_gap_eV": 7.39, "magnetic_order": "none"}, "structure": {"cell": {"a": 4.578}, "sites": [["Na", "4a", 0, 0, 0], ["F", "4b", 0.5, 0.5, 0.5]], "relaxed_in": "r²SCAN", "starting_structure": "a measured one from the Crystallography Open Database", "before_relaxation": {"space_group": "Fm-3m", "cell": {"a": 4.634}, "sites": [["Na", "4a", 0, 0, 0], ["F", "4b", 0.5, 0.5, 0.5]]}}, "measured": ["Measured at 303 K: a = 4.634 Å (Deshpande, Acta Crystallographica, 1961; COD 9007457). The relaxed volume is 3.6% smaller."], "notes_on_the_results": {"notes": ["Relaxed NaF: space group Fm-3m, 2 atoms in the primitive cell, 11.99 Å³ per atom, 2.91 g/cm³", "Neighbours: Na has 6 F at 2.29 Å [NaF₆ octahedron]. F has 6 Na at 2.29 Å. The shortest Na–Na distance is 3.24 Å.", "Formation energy: −2.978 eV per atom, from bcc Na (space group Im-3m) and F₂ molecules.", "Cohesive energy: 3.94 eV per atom, from free atoms. The elements' own are Na 1.08, F 0.84.", "Magnetism: no moments survive from a start with parallel spins.", "Band gap (r²SCAN): 7.39 eV, direct, at Γ."]}, "run_times": {"this_calculation": ["VASP, r²SCAN single point, 2 runs (2 atoms): 16 s (6×6×6 k-mesh, spin-polarised, light settings) and 16 s (9×9×9 k-mesh) on 4 vCPUs (AMD EPYC).", "The learned potential PET-OMat, finite-difference Hessian to precondition DFT's relaxation (2 atoms): 15 s on 4 vCPUs (AMD EPYC).", "VASP, r²SCAN relaxation (2 atoms, 6×6×6 k-mesh, 3 steps): 40 s on 4 vCPUs (AMD EPYC).", "VASP, r²SCAN single point with band energies (2 atoms, 7×7×7 k-mesh, bands at 98 k-points): 33 s on 4 vCPUs (AMD EPYC).", "Together these used 8.0 vCPU-minutes."]}}